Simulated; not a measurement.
{"material": "I4/mmm La₂BiO₂(101) on Pbcn Mo₂C(101)", "family": "joints between two conductors", "design": {"substrate": "Mo2C", "film": "La2BiO2", "fit": 1}, "method": "One abrupt interface between two stoichiometric slabs in vacuum, at 0 K, with the film strained to the substrate. Each crystal was relaxed beforehand in r²SCAN+rVV10 in VASP. The learned potential PET-MAD ranked its faces and endings, and with D3 chose the arrangement, and but for a ferromagnet set the film's thinning and inner displacements and each slab's far face, which DFT holds as they are. r²SCAN+rVV10 in our DFT code (PAW, 480 eV, dipole correction) relaxed up to 6 Å on each side of the interface, and the same atoms of each slab alone, for up to three pairs of endings. The values are those of the pair with the highest work of separation less what its two cuts cost in the potential.", "check_against_measurements": {"summary": "The works were compared with published values for 30 pairs. The 6 pairs of solid elements, whose values rest on estimated surface energies, were 0.27 J/m² off (root mean square), but the 24 of a metal on a carbide, nitride or boride, mostly measured as liquid drops and then raised by 28% (the median by which the solid metals' calculated surface energies exceed their liquids' measured surface tensions), were 1.3 J/m² too high on average, and their differences hardly beat predicting none (1.15 against 1.26 J/m²). The work functions of 41 faces, nearly all of elements, were 0.31 eV off, and 0.11 eV too low on average. Works between other compounds, and the distance, are unchecked. About a fifth of the library was added after this comparison: most of its magnets, ordered alloys and semimetals, every crystal of over 24 atoms, and those with Pr, Nd or a noble gas.", "properties": {"work of separation": {"bar": "missed, with an error in a change of 1.18 J/m², against a bar of 0.45 and 1.44 for predicting no change", "least_change_taken_as_resolved": "1.45 J/m²"}, "contact potential": {"bar": "missed, with an error in a change of 0.41 eV, against a bar of 0.30 and 0.82 for predicting no change", "least_change_taken_as_resolved": "0.45 eV"}}}, "known_limit": "Where a line on other endings gives only their values, their warnings weren't printed. Such an ending may have a field, charge in its bands, next to no gap or rearranged atoms, as about half of those in a test of junctions did.", "warnings": ["Nothing tests whether the two crystals would react, or whether this interface could be grown. Other faces, endings or oxygen contents can give very different values."], "substrate": {"formula": "Mo2C", "space_group": "Pbcn", "lattice_lengths_A": [4.721, 6.046, 5.207], "face": "(101)", "cells_in_the_ending": 1, "outer_planes_before_relaxing": "Mo, Mo₂C₂ at 1.3 Å, Mo₂ at 1.7 Å, Mo₂C₂ at 3.1 Å", "bare_work_function_eV": 4.05}, "film": {"formula": "La2BiO2", "space_group": "I4/mmm", "lattice_lengths_A": [4.058, 4.058, 14.129], "face": "(101)", "cells_in_the_ending": 1, "outer_planes_before_relaxing": "Bi, O at 1.0 Å, La at 1.3 Å, La at 2.6 Å", "bare_work_function_eV": 3.16}, "fit": "3 cells of La₂BiO₂(101) on 2 of Mo₂C(101), with [13-1] along [1-1-1], in 85.0 Å² and 129 atoms; the film is strained by −0.7% and −4.4% in the plane and +2.9% along its normal", "values": {"work_of_separation_J_per_m2": 2.49, "shortest_distance_across_A": 1.98, "contact_potential_eV": -0.89}, "standard_errors": {"work_of_separation_J_per_m2": 0.13, "contact_potential_eV": 0.16, "shortest_distance_across_A": 0.08}, "definitions": {"work_of_separation_J_per_m2": "The energy to part the interface into two relaxed slabs, with the film still strained.", "shortest_distance_across_A": "The shortest distance between an atom of the substrate and one of the film.", "contact_potential_eV": "The film's work function less the substrate's, on the bare faces that join.", "standard_errors": "Rough allowances for tied endings, a field in a slab or charge in r²SCAN's bands. They aren't statistical, and leave out the method's own error."}, "search": ["the learned potential PET-MAD, with D3's dispersion, relaxed 96 placings of 6 pairs of endings, and has a work of separation of 2.27 J/m² for this one", "Mo₂C ends, before relaxing and in one cell of its face, in Mo, Mo₂C₂ at 1.3 Å, Mo₂ at 1.7 Å, Mo₂C₂ at 3.1 Å", "La₂BiO₂ ends, before relaxing and in one cell of its face, in Bi, O at 1.0 Å, La at 1.3 Å, La at 2.6 Å"], "other_endings": ["in the same DFT with Mo₂C ending in Mo₂C₂, Mo₂ at 0.6 Å, Mo₂C₂ at 1.9 Å, Mo₂ at 2.3 Å, which ranks 0.12 J/m² behind: contact potential −1.20 eV and work of separation 2.24 J/m²", "in the same DFT with Mo₂C ending in Mo₂C₂, Mo₂ at 0.6 Å, Mo₂C₂ at 1.9 Å, Mo₂ at 2.3 Å and La₂BiO₂ ending in O, La at 0.3 Å, La at 1.6 Å, O at 2.0 Å, which ranks 0.37 J/m² behind: contact potential −2.33 eV and work of separation 2.01 J/m²", "another pair of endings ties with the first, in this ranking or in the potential's alone, so its values could have come first"], "bonding": "shortest distance across 1.98 Å (O–Mo, the film's atom first); contacts within 1.17 times their covalent radii and 0.7 Å of both atoms' shortest: O–Mo 2.4 per nm² at 1.98–2.04 Å, Bi–Mo 9.4 per nm² at 2.91–3.02 Å, La–C 1.2 per nm² at 3.14 Å, La–Mo 3.5 per nm² at 3.43–3.64 Å", "structure": {"cell_A": [[6.046, 7.029, 0.0], [-6.046, 7.029, 0.0], [0.0, 0.0, 38.4]], "symbols": "Mo C C Mo Mo Mo Mo C C Mo Mo Mo Mo C C Mo Mo Mo Mo C C Mo Mo Mo Mo C C Mo Mo Mo Mo C C Mo Mo Mo Mo C C Mo Mo Mo Mo C C Mo Mo Mo Mo C C Mo Mo Mo Mo C C Mo Mo Mo Mo C C Mo Mo Mo Mo C C Mo Mo Mo Mo C C Mo Mo Mo Mo C C Mo Mo Mo O La La O Bi O La La O Bi O La La O Bi O La La O Bi O La La O Bi O La La O Bi O La La O Bi O La La O Bi O La La O Bi", "substrate_atoms": 84, "positions_from_the_learned_potential_A": [[-0.73, 9.93, 7.49], [-2.14, 8.5, 7.32], [-0.68, 11.96, 7.53], [-0.77, 6.96, 7.86], [-3.56, 7.22, 8.0], [3.72, 4.95, 8.93], [0.75, 4.89, 9.05], [2.25, 3.49, 9.13], [0.76, 6.98, 9.22], [0.73, 2.06, 9.44], [-2.31, 9.09, 9.43], [2.27, 6.82, 10.67], [5.28, 6.84, 10.7], [3.78, 5.37, 10.95], [-0.76, 8.91, 10.94], [-0.7, 10.99, 11.21], [2.29, 3.91, 11.28], [-2.29, 8.77, 12.4], [0.74, 1.71, 12.44], [-3.76, 7.31, 12.7], [0.74, 3.79, 12.7], [0.74, 5.87, 12.96], [3.76, 5.84, 13.0], [2.28, 3.66, 14.14], [-0.72, 10.65, 14.2], [-2.27, 9.22, 14.41], [-0.75, 12.75, 14.43], [-0.71, 7.8, 14.73], [-3.77, 7.77, 14.76], [3.76, 5.56, 15.87], [0.7, 5.57, 15.96], [2.24, 4.11, 16.18], [-5.29, 7.65, 16.23], [0.66, 2.73, 16.5], [-2.28, 9.68, 16.42], [-3.68, 7.52, 17.61], [-0.84, 7.53, 17.62], [3.82, 5.99, 17.98], [-0.78, 9.53, 18.11], [-0.72, 11.6, 18.09], [2.42, 4.53, 18.17], [-2.59, 9.37, 19.14], [-0.73, 2.9, 7.49], [3.9, 8.5, 7.32], [-0.68, 4.93, 7.53], [5.28, 6.96, 7.86], [2.48, 7.22, 8.0], [-2.32, 4.95, 8.93], [0.75, 11.92, 9.05], [2.25, 10.52, 9.13], [-5.29, 6.98, 9.22], [0.73, 9.09, 9.44], [3.74, 9.09, 9.43], [-3.77, 6.82, 10.67], [-0.76, 6.84, 10.7], [-2.27, 5.37, 10.95], [-0.76, 1.88, 10.94], [-0.7, 3.96, 11.21], [2.29, 10.94, 11.28], [3.76, 8.77, 12.4], [0.74, 8.74, 12.44], [2.28, 7.31, 12.7], [0.74, 10.82, 12.7], [0.74, 12.9, 12.96], [-2.29, 5.84, 13.0], [2.27, 10.69, 14.16], [-0.72, 3.63, 14.2], [3.77, 9.23, 14.42], [-0.75, 5.72, 14.44], [5.32, 7.8, 14.72], [2.27, 7.78, 14.75], [-2.31, 5.58, 15.87], [0.69, 12.58, 15.93], [2.24, 11.14, 16.22], [0.76, 7.66, 16.27], [0.65, 9.74, 16.55], [-2.23, 2.71, 16.43], [2.45, 7.5, 17.55], [5.24, 7.49, 17.59], [-2.32, 6.01, 17.94], [-0.72, 2.51, 18.11], [-0.76, 4.62, 18.04], [-3.69, 4.52, 18.2], [3.58, 9.4, 19.1], [-1.58, 6.75, 31.08], [4.47, 5.73, 30.66], [-1.58, 8.44, 29.35], [-3.59, 7.3, 29.1], [2.45, 4.02, 28.42], [-1.58, 7.84, 27.14], [-3.59, 6.67, 26.74], [-1.59, 9.65, 25.55], [-3.57, 8.4, 25.14], [2.12, 5.2, 23.97], [-1.63, 9.15, 23.25], [-3.53, 7.86, 22.82], [-1.51, 10.93, 21.71], [-3.36, 9.44, 20.98], [1.8, 6.55, 20.15], [2.45, 6.75, 31.08], [-3.59, 5.73, 30.66], [2.45, 8.44, 29.35], [0.44, 7.3, 29.1], [0.43, 11.05, 28.42], [2.45, 7.84, 27.14], [0.44, 6.67, 26.74], [2.46, 9.65, 25.57], [0.44, 8.52, 25.25], [0.42, 12.35, 24.23], [2.5, 9.13, 23.28], [0.43, 8.07, 22.9], [2.37, 10.93, 21.79], [0.43, 9.9, 21.48], [-5.37, 6.41, 19.87], [-5.61, 6.75, 31.08], [0.44, 5.73, 30.66], [0.44, 1.41, 29.35], [4.47, 7.3, 29.1], [-1.58, 4.02, 28.42], [0.44, 0.81, 27.14], [4.47, 6.67, 26.74], [0.44, 2.48, 25.38], [4.45, 8.4, 25.13], [-1.18, 5.21, 23.95], [0.44, 1.89, 22.96], [4.4, 7.86, 22.81], [0.43, 3.25, 20.95], [-1.85, 2.47, 21.02], [-1.23, 6.34, 20.37]], "relaxed_positions_A": [[-0.73, 9.93, 7.49], [-2.14, 8.5, 7.32], [-0.68, 11.96, 7.53], [-0.77, 6.96, 7.86], [-3.56, 7.22, 8.0], [3.72, 4.95, 8.93], [0.75, 4.89, 9.05], [2.25, 3.49, 9.13], [0.76, 6.98, 9.22], [0.73, 2.06, 9.44], [-2.31, 9.09, 9.43], [2.27, 6.82, 10.67], [5.28, 6.84, 10.7], [3.78, 5.37, 10.95], [-0.76, 8.91, 10.94], [-0.7, 10.99, 11.21], [2.29, 3.91, 11.28], [-2.29, 8.77, 12.4], [0.74, 1.71, 12.44], [-3.76, 7.31, 12.7], [0.74, 3.79, 12.7], [0.74, 5.87, 12.96], [3.76, 5.84, 13.0], [2.26, 3.65, 14.16], [-0.72, 10.66, 14.2], [-2.27, 9.23, 14.42], [-0.75, 12.75, 14.44], [-0.72, 7.8, 14.69], [-3.78, 7.78, 14.76], [3.75, 5.59, 15.9], [0.68, 5.57, 15.98], [2.23, 4.16, 16.2], [-5.28, 7.66, 16.22], [0.69, 2.73, 16.55], [-2.31, 9.72, 16.43], [-3.68, 7.54, 17.62], [-0.88, 7.53, 17.57], [3.82, 6.04, 18.03], [-0.82, 9.56, 18.1], [-0.71, 11.65, 18.05], [2.41, 4.6, 18.2], [-2.62, 9.37, 19.14], [-0.73, 2.9, 7.49], [3.9, 8.5, 7.32], [-0.68, 4.93, 7.53], [5.28, 6.96, 7.86], [2.48, 7.22, 8.0], [-2.32, 4.95, 8.93], [0.75, 11.92, 9.05], [2.25, 10.52, 9.13], [-5.29, 6.98, 9.22], [0.73, 9.09, 9.44], [3.74, 9.09, 9.43], [-3.77, 6.82, 10.67], [-0.76, 6.84, 10.7], [-2.27, 5.37, 10.95], [-0.76, 1.88, 10.94], [-0.7, 3.96, 11.21], [2.29, 10.94, 11.28], [3.76, 8.77, 12.4], [0.74, 8.74, 12.44], [2.28, 7.31, 12.7], [0.74, 10.82, 12.7], [0.74, 12.9, 12.96], [-2.29, 5.84, 13.0], [2.27, 10.66, 14.16], [-0.72, 3.63, 14.21], [3.77, 9.23, 14.44], [-0.74, 5.72, 14.45], [5.32, 7.8, 14.72], [2.26, 7.79, 14.77], [-2.33, 5.61, 15.87], [0.7, 12.58, 15.94], [2.23, 11.16, 16.21], [0.74, 7.67, 16.25], [0.66, 9.75, 16.55], [-2.27, 2.69, 16.49], [2.43, 7.52, 17.56], [5.24, 7.5, 17.57], [-2.33, 6.02, 17.97], [-0.74, 2.55, 18.15], [-0.73, 4.67, 17.99], [-3.69, 4.54, 18.21], [3.55, 9.42, 19.12], [-1.55, 6.94, 31.12], [4.49, 5.92, 30.7], [-1.56, 8.63, 29.39], [-3.57, 7.49, 29.14], [2.47, 4.21, 28.46], [-1.56, 8.03, 27.18], [-3.57, 6.86, 26.78], [-1.58, 9.83, 25.56], [-3.58, 8.6, 25.17], [2.43, 5.36, 24.17], [-1.6, 9.24, 23.26], [-3.5, 7.96, 22.88], [-1.49, 11.02, 21.74], [-3.34, 9.5, 20.98], [2.14, 6.6, 20.33], [2.48, 6.94, 31.12], [-3.57, 5.92, 30.7], [2.48, 8.63, 29.39], [0.46, 7.49, 29.14], [0.45, 11.24, 28.46], [2.48, 8.03, 27.18], [0.46, 6.86, 26.78], [2.5, 9.83, 25.58], [0.46, 8.68, 25.27], [0.44, 12.46, 24.27], [2.52, 9.23, 23.3], [0.47, 8.12, 22.97], [2.42, 11.03, 21.81], [0.46, 10.0, 21.53], [-5.33, 6.46, 19.86], [-5.58, 6.94, 31.12], [0.46, 5.92, 30.7], [0.46, 1.61, 29.39], [4.49, 7.49, 29.14], [-1.56, 4.21, 28.46], [0.46, 1.0, 27.18], [4.49, 6.86, 26.78], [0.47, 2.74, 25.4], [4.51, 8.61, 25.18], [-1.5, 5.37, 24.19], [0.47, 2.06, 22.96], [4.43, 7.98, 22.89], [0.45, 3.35, 20.93], [-1.79, 2.55, 21.03], [-0.91, 6.49, 20.29]], "largest_force_eV_per_A": 0.067}, "run_times": ["structure search with the learned potential PET-MAD and D3 (129 atoms): 439 s on 16 vCPUs (AMD EPYC).", "r²SCAN+rVV10 relaxation of a slab in our DFT code, 7 runs (45 to 129 atoms): 48 to 539 s each on 16 vCPUs (AMD EPYC, Intel Xeon).", "r²SCAN+rVV10 single point of a slab in our DFT code, 7 runs (45 to 129 atoms): 42 to 382 s each on 16 vCPUs (AMD EPYC, Intel Xeon)."]}